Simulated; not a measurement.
{"formula": "Li3ScNp2Se6", "space_group": "C2/m", "property": "magnetic ordering temperature, exchange couplings and magnons", "method": {"name": "r²SCAN fit to collinear orders' energies, with a classical Monte Carlo", "program": "The DFT code and UppASD 6.0.2", "known_error": "Our tests had too few crystals with such spins to give its error."}, "notes": ["These values belong to the calculated collinear order, which may well not be the real one, and another order would have others.", "The couplings are from the energies of collinear orders, with the relaxed crystal held. 19 runs were made, in cells of up to 24 atoms. The k-meshes have 32 to 80 points.", "The Curie–Weiss temperature is much rougher than an ordering temperature, and can have the wrong sign where couplings compete.", "With the same couplings, quantum spins S would have mean-field and Curie–Weiss temperatures (S + 1)/S times as large as these classical ones.", "The remaining notes are on the crystal's structure and ground state.", "A partly filled 5f shell has several states in r²SCAN, and a calculation can end in one that is up to 0.1 eV per atom above the lowest, with another gap and another ranking of the magnetic orders.", "The ground state's moments on neptunium are the spins alone, without the orbital moments that spin–orbit coupling brings. The real moments on neptunium, and their order, may be quite different, or they may vanish.", "r²SCAN puts the filled 5f levels of neptunium too high and the empty ones too low, so the real gap may be much wider than r²SCAN's.", "The ground state's two gaps alone don't show whether spin–orbit coupling has inverted the bands.", "With spin–orbit coupling a gap in r²SCAN is usually too narrow, unless the bands are inverted, so it needn't be nearer the real one than the gap without.", "r²SCAN can choose the wrong magnetic order, or give one to a crystal that really has none."], "caution": "Some of these results are doubtful; see the notes after them.", "structure": {"cell": {"a": 7.066, "b": 12.299, "c": 6.875, "beta": 109.73}, "sites": [["Li", "2a", 0, 0, 0], ["Li", "4g", 0, 0.343, 0], ["Sc", "2d", 0, 0.5, 0.5], ["Np", "4h", 0, 0.1668, 0.5], ["Se", "4i", 0.2664, 0, 0.7484], ["Se", "8j", 0.2398, 0.3431, 0.7522]], "relaxed_in": "r²SCAN", "starting_structure": "a calculated one from the Alexandria database"}, "values": {"curie_temperature_K": null}, "ground_state": {"method": "r²SCAN", "program": "dft", "energy_above_hull_meV_per_atom": 20, "magnetic_order": "ferromagnetic", "kind_of_order_is_decided_in_this_method": false}, "notes_on_the_results": {"notes": ["The fit is too poor for any of the figures below to be given as a value. Such a misfit comes from couplings of more than two spins, from orbitals that are filled differently in different orders, or from longer couplings than could be fitted.", "They are fitted to E = −Σ J e·e over pairs of unit vectors, so a positive J favours parallel spins. There are 7 couplings, out to 8.0 Å, which take in those of longer bonds. Of the couplings, 5 are too small to tell from none, and taken as none. The fit misses the energies by 2.4 meV per spin, where those energies span 17 meV per spin. The spins are Np 4.0 μB, by the orders' net moments. Spin–orbit coupling is left out, and the functional describes the f moments of Np badly, so what follows may be far from the truth.", "The chief couplings in meV, each with the first atom's number of such neighbours: Np–Np +6.98 (2 at 4.08 Å), +3.17 (1 at 4.10 Å).", "All of one atom's couplings add up to: Np +17.1 meV.", "In the model this order is stable against every small turn, so no spiral, canting or other order lies lower.", "In a classical Monte Carlo (UppASD) it orders at 21 K, against 66 K in mean field. In one direction its order has next to no stiffness, since its layers or chains are hardly coupled or since couplings cancel, and a lone layer or chain of such spins never quite orders. So the Monte Carlo's figure is only an estimate: the temperature at which the order spreads across the finite sample that was simulated, or across one of its layers. Whether and where the real crystal orders would depend on its anisotropy and on quantum fluctuations, which are left out. The Curie–Weiss temperature is +66 K for these classical spins.", "Magnons, by UppASD's linear spin-wave theory without anisotropy: their band is 17 meV wide, and some spins twist almost freely, at least in one direction, so no stiffness is given for the long waves.", "The remaining notes are on the crystal's structure and ground state.", "The magnetic order is undecided, since the lowest states are too close to rank with confidence.", "The gap depends on the order: in r²SCAN and on the same k-points, another state, with opposed spins and no net moment, has a gap that is 0.22 eV wider."]}, "run_times": {"this_property": ["r²SCAN single point, 2 runs (12 atoms, 80 k-points, spin-polarised): 2.9 to 17 min each on 4 vCPUs (Intel Xeon).", "r²SCAN single point, 17 runs (24 atoms, spin-polarised): from 85 s to 28 min (both of those: 32 k-points) on 16 vCPUs, summing to 3.0 h.", "UppASD, classical Heisenberg Monte Carlo temperature scan with the model's ground state and spin waves (2 spins and 3 couplings per cell, supercells of some thousands of spins): 18 s on 16 vCPUs (Intel Xeon).", "Together these used 49 vCPU-hours."]}}